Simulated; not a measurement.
{"formula": "Sr2CaScSe4", "space_group": "P2/m", "property": "magnetic ground state among collinear orders", "method": {"name": "r²SCAN+rVV10", "program": "dft", "known_error": "On metals with no moment on V to Ni or in an f shell in our tests, it told rightly whether a magnet has a net moment or is an antiferromagnet in 4 of 7, gave moments to 7 of 18 that have no magnetic order, and made weak magnets' moments several times too large. Its competing phases and elements may have used any of our builds. Put on one zero, their energies agreed within 0.13 meV per atom in nine of ten, but about one magnetic run in fifty ended in another state."}, "notes": ["The moments are spins alone, and a site's is that within a sphere whose radius is about 0.4 of its atom's shortest bond.", "The polarisation is averaged over about 0.1 eV.", "This is the lowest state found from six collinear starts."], "caution": "Some of these results are doubtful; see the notes after them.", "structure": {"cell": {"a": 7.253, "b": 4.17, "c": 7.306, "beta": 109.18}, "sites": [["Sr", "1a", 0, 0, 0], ["Sr", "1e", 0.5, 0.5, 0], ["Ca", "1f", 0, 0.5, 0.5], ["Sc", "1g", 0.5, 0, 0.5], ["Se", "2m", 0.2534, 0, 0.7281], ["Se", "2n", 0.268, 0.5, 0.2768]], "relaxed_in": "r²SCAN+rVV10", "starting_structure": "a calculated one from the Alexandria database"}, "values": {"magnetic_order": "ferromagnetic", "kind_of_order_is_decided_in_this_method": false, "net_moment_μB_per_formula_unit": 0.17, "magnetisation_T": 0.01, "site_moments_μB": {"Sc": 0.1}, "spin_polarisation_at_fermi_level_percent": 10}, "ground_state": {"method": "r²SCAN+rVV10", "program": "dft", "energy_above_hull_meV_per_atom": 68}, "notes_on_the_results": {"notes": ["Its moments are too faint for the states to be ranked, so the kind of order isn't decided.", "DFT often gives a metal weak moments that the real one lacks, so this one's may not be real."]}}